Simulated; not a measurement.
{"formula": "LaRh2Bi2", "space_group": "P4/nmm", "property": "electric field gradients and quadrupole couplings", "method": {"name": "r²SCAN", "program": "dft", "known_error": "In our tests on 74 crystals, none a known magnet or with a U, 83 quadrupole couplings lay typically 10% from the measured ones, but small ones can be far off, and in four salts with nearly degenerate d orbitals Fe's Mössbauer splittings were mostly 1.6 to 3 times too large."}, "notes": ["The gradients are for atoms at rest. Vzz is the tensor's principal value of largest size. A coupling is the size of eQVzz/h, for the isotope's tabulated quadrupole moment Q (Stone, IAEA, INDC(NDS)-0833, 2021, and for Bi arXiv:2503.19488). A site's number counts its element's sites in the structure's order. The gradients are calculated with harder PAW data than usual, which can change the gradients at elements other than Bi by about a tenth.", "Spin–orbit coupling is left out, which can move the gradients at and beside Bi. In our tests it moved some heavy elements' by next to nothing, and Bi's in Bi₂Se₃ by over half.", "The gradients are those of the magnetic state, whose order, uneven filling of the orbitals or slight distortion can give a site a gradient or an asymmetry that the structure's symmetry forbids. Where it makes a site's atoms differ, the largest is given. An NQR line leaves out the hyperfine field of that order, which would split it.", "The remaining notes are on the crystal's structure and ground state.", "The magnetic orders were compared without spin–orbit coupling, which is strong on Rh, and can change which is lowest."], "caution": "Some of these results are doubtful; see the notes after them.", "structure": {"origin_choice": 2, "cell": {"a": 4.683, "c": 10.774}, "sites": [["La", "2c", 0.25, 0.25, 0.2395], ["Rh", "2a", 0.75, 0.25, 0], ["Rh", "2c", 0.25, 0.25, 0.6267], ["Bi", "2b", 0.75, 0.25, 0.5], ["Bi", "2c", 0.25, 0.25, 0.8703]], "relaxed_in": "r²SCAN", "starting_structure": "a guess, made by putting other elements into another crystal's structure, and relaxing or resizing it with learned potentials"}, "values": {"sites": {"La": {"Vzz_1e21_V_per_m2": 2.12, "asymmetry": 0.0, "isotope": "139La", "quadrupole_coupling_size_MHz": 10.5, "highest_NQR_line_MHz": 2.26}, "Rh1": {"Vzz_1e21_V_per_m2": -4.65, "asymmetry": 0.0}, "Rh2": {"Vzz_1e21_V_per_m2": -1.39, "asymmetry": 0.0}, "Bi1": {"Vzz_1e21_V_per_m2": -28.3, "asymmetry": 0.0, "Vzz_axis": "along c", "isotope": "209Bi", "quadrupole_coupling_size_MHz": 289, "highest_NQR_line_MHz": 48.2}, "Bi2": {"Vzz_1e21_V_per_m2": -5.69, "asymmetry": 0.0, "Vzz_axis": "along c (towards a neighbouring Rh)", "isotope": "209Bi", "quadrupole_coupling_size_MHz": 58.1, "highest_NQR_line_MHz": 9.68}}}, "ground_state": {"method": "r²SCAN", "program": "dft", "energy_above_hull_meV_per_atom": 26, "magnetic_order": "ferromagnetic", "kind_of_order_is_decided_in_this_method": false}, "notes_on_the_results": {"notes": ["By Löwdin's projections, Bi1's p orbital along the axis of Vzz holds 1.21 electrons, and the two across it 1.03 each on average; Bi2's p orbital along the axis of Vzz holds 1.12 electrons, and the two across it 1.14 each on average. These counts move charge from anions to cations, so they compare only between sites with like neighbours, and to about 0.03 electron. In our tests an imbalance of under 0.2 electron followed the gradient poorly.", "At La, Rh1 and Rh2, a coarser mesh of k-points may change the gradient by up to a quarter, or by 0.04 × 10²¹ V/m² where it is small.", "The remaining notes are on the crystal's structure and ground state.", "Another structure of this formula, one from Alexandria in space group P2_1/m, lies 12 meV per atom below the crystal.", "The magnetic order is undecided, since the lowest states are too close to rank with confidence. DFT often gives a metal weak moments that the real one lacks, so this one's may not be real."]}, "run_times": {"this_property": ["r²SCAN single point with electric field gradients, 2 runs (10 atoms, spin-polarised, 800 eV cutoff): 88 s (768 k-points) and 2.5 min (1,620 k-points) on 16 vCPUs (AMD EPYC).", "r²SCAN single point (10 atoms, 512 k-points, spin-polarised): 33 s on 16 vCPUs (AMD EPYC).", "Together these used 73 vCPU-minutes."]}}